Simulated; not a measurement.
{"formula": "YOF", "space_group": "P4/nmm", "property": "point defect", "of": {"defect": "interstitial O"}, "method": {"name": "r²SCAN supercell at one k-point, searched from several starting structures in PBEsol, corrected for its size, and set against HSE06's band edges", "program": "VASP 6.6.1, with our DFT code for the band edges and the permittivity, and pydefect 0.10.1 for the correction", "known_error": "This sort of defect wasn't checked systematically, but donors' levels deeper than 0.1 eV were 0.4 eV from measured ones on average, and anion vacancies' 0.6 eV; formation energies were 0.5 eV off for Schottky and Frenkel pairs, nearly all in halides, and a like calculation of neutral oxygen vacancies was 0.8 eV off."}, "notes": ["Charges from +2 to −2 were calculated, in a supercell of 60 atoms whose images lie 10.2 Å apart. There, at one mean-value k-point, away from Γ, VASP relaxed 23 defect structures with PBEsol, and then, with r²SCAN, the best at each charge that the defect held. A relaxation stops, often at its first step in the second functional, once it is predicted to gain under 4 meV more in the first or 8 meV in the second, and that gain is counted. One that runs out of steps may have up to 50 meV left. The size correction (after Kumagai and Oba) uses a static permittivity of 9.2 to 15.8 by axis.", "Each charge's spin was chosen in PBEsol, at a k-point that splits degenerate levels, so a higher one may be the true one. Only its likeliest places were calculated, so a lower one may have been missed. Only the nearest neighbours are listed, so longer bonds may be left out.", "The remaining notes are on the crystal's structure and ground state.", "A real form can lie above another if it is made at high pressure or temperature. DFT can also misrank two forms, as r²SCAN puts rutile above anatase, and hcp Co above bcc.", "The gap in r²SCAN is typically 20 to 30% too narrow, by our tests."], "caution": "Some of these results are doubtful; see the notes after them.", "structure": {"origin_choice": 2, "cell": {"a": 3.833, "c": 5.45}, "sites": [["Y", "2c", 0.25, 0.25, 0.2113], ["O", "2a", 0.75, 0.25, 0], ["F", "2b", 0.75, 0.25, 0.5]], "relaxed_in": "r²SCAN", "starting_structure": "a calculated one from the Materials Project"}, "values": {"stable_charges": null, "transition_levels": null, "formation_energy_with_fermi_level_at_valence_band_top_eV": null, "formation_energy_with_fermi_level_in_mid_gap_eV": null}, "ground_state": {"method": "r²SCAN", "program": "our DFT code", "energy_above_hull_meV_per_atom": 17, "magnetic_order": "none"}, "notes_on_the_results": {"notes": ["The band edges are HSE06's, by our DFT code, 6.6 eV apart. Aligned by the mean electrostatic potential, HSE06's valence-band top lies 0.73 eV below r²SCAN's, and its conduction-band bottom 0.34 eV above r²SCAN's, whose gap is 5.57 eV with the supercell's settings. Unless it is said below, a deep level stays put while those edges move, so its depth changes by that edge's shift.", "The defect's levels aren't settled, since at a charge of −1 and −2 the whole cell rearranged. Started from the same rearrangement, the perfect supercell gains nothing that matters in PBEsol, so the rearrangement is the defect's own, and reaches too far for this cell.", "The study goes on without counting those runs of the defect, so none of the numbers below is settled. That leaves no calculated state at a charge of −1 and −2, though one there may be stable. It may lie far lower, so any formation energy below may be far too high, and any charge beyond those that were calculated is a guess. As the Fermi level rises through the gap, the defect's charge goes from +2 to +1, then 0. (+2/+1) lies 1.11 eV above the valence-band top and 5.53 eV below the conduction-band bottom. (+1/0) lies 1.14 eV above the valence-band top and 5.50 eV below the conduction-band bottom.", "At a charge of 0, it has 1 O at 1.48 Å, and one F atom has moved 0.7 Å away from it. At a charge of +1, with one unpaired electron and 78% of the atoms' spin on two O, it has 1 O at 1.42 Å. At a charge of +2, it has 2 O at 1.46 Å.", "Formation energy, not settled: 2.85 eV with the Fermi level in mid-gap (0.61 eV at the valence-band top and 2.85 eV at the conduction-band bottom), under the conditions of growth that favour the defect most, with a chemical potential, counted from the element at 0 K, of −1.10 eV for O, in equilibrium with O₂ gas at 1000 K and 1 bar. Under the conditions that favour it least, it costs 5.42 eV more.", "At a charge of +1 the defect can capture an electron from the conduction-band bottom, which frees 5.50 eV. Its luminescence isn't settled, since its levels aren't, so these numbers are only for information. The atoms then move, by 3.4 amu^½ Å in mass-weighted distance, and give 1.77 eV to phonons, so the emission peaks at 3.73 eV. Of that relaxation, 0.50 eV is the correction for the cell's size, mostly for the ions' polarisation beyond it. The motion and its forces are only those within the cell. By the forces that set off that motion, the phonons' mean energy is 65 meV, and so the Huang–Rhys factor is 27. That makes the band 0.80 eV wide at half its height in the cold, and 0.86 eV at 300 K. The two states' parabolas cross 2.0 eV up, which is the classical barrier to capture without light. Any error in HSE06's gap passes into these energies.", "At a charge of −1 and −2 at least one starting structure didn't settle, or rearranged the whole cell, and is left out.", "These further numbers aren't settled. States at a charge of −1 and −2 aren't counted, since the whole cell rearranged. If they are counted, then by r²SCAN's own states, at +2, +1, 0, −1 and −2, (0/−1) lies 1.88 eV above the valence-band top, and (−1/−2) lies 2.09 eV above the valence-band top. The formation energy in mid-gap is then 0.19 eV, under the conditions of growth that favour the defect most.", "The remaining notes are on the crystal's structure and ground state.", "The crystal lies 17 meV per atom above another structure of this formula, a measured one (COD 2106385) in space group R-3m."]}, "run_times": {"this_property": ["Our DFT code, r²SCAN single point (6 atoms, 108 k-points): 4 s on 4 vCPUs (AMD EPYC).", "Our DFT code, HSE06 single point with band energies (6 atoms, 64 k-points, bands at 4 k-points): 15 s on 16 vCPUs (AMD EPYC).", "Our DFT code, r²SCAN single point with band energies (6 atoms, 216 k-points, bands at 4 k-points): 5 s on 4 vCPUs (AMD EPYC).", "Our DFT code, r²SCAN DFPT Γ-point phonons, permittivity and Born charges with their ground state (6 atoms, 108 k-points, 108-point k-mesh for the density and further k-points of its own for the field's response): 17 s on 4 vCPUs (AMD EPYC).", "pydefect, finite-size charge corrections, 19 runs: 1 to 3 s each on 4 vCPUs, summing to 37 s.", "Its runs, timed or not, include those on the perfect crystal, and any on an element, but not those behind its hull of competing phases."]}}